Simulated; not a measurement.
{"formula": "CdMnInCl5", "space_group": "C2/c", "property": "effective masses", "method": {"name": "r²SCAN+U+rVV10 without spin–orbit coupling or phonons, as the bare bands' conductivity masses, averaged over each edge's carriers at 300 K", "program": "The DFT code and BoltzTraP2 26.3.1", "known_error": "We have no test on magnets, whose masses depend strongly on the functional and the U."}, "notes": ["A carrier's mass is the harmonic mean over directions.", "The distance to the next band is the least at one k-point, among the states within 0.1 eV of the edge.", "Spin–orbit coupling on its heavy atoms can change the masses markedly.", "The moments are held in their order, which a real crystal may have lost at 300 K. Another order, even of nearly the same energy, can halve or double a heavy mass.", "These masses can depend strongly on the U, and with the same U two codes differed by a quarter in one of our tests. Real carriers in such a crystal may hop as small polarons, which are left out.", "The remaining notes are on the crystal's structure and ground state.", "In our tests on five chlorides and bromides, the gap in r²SCAN with a U was up to 1.5 eV too narrow.", "r²SCAN+U+rVV10 can choose the wrong magnetic order, or give one to a crystal that really has none."], "values": {"electron_mass_mₑ": 2.1, "electron_masses_by_direction_mₑ": {"at 6° from c": 0.96, "at 6° from the normal to the bc plane": 3.4, "along b": 13}, "electron_density_of_states_mass_mₑ": 3.3, "effective_density_of_conduction_states_at_300_K_per_cm3": 1.5e+20, "distance_to_the_next_conduction_band_of_its_spin_eV": 0.08, "hole_mass_mₑ": 2.8, "hole_masses_by_direction_mₑ": {"at 6° from [101]": 1.4, "along b": 4.0, "along [10−1]": 15}, "hole_density_of_states_mass_mₑ": 3.3, "effective_density_of_valence_states_at_300_K_per_cm3": 1.5e+20, "distance_to_the_next_valence_band_of_its_spin_eV": 0.0}, "structure": {"cell": {"a": 8.634, "b": 11.741, "c": 9.284, "beta": 111.14}, "sites": [["Cd", "4a", 0, 0, 0], ["Mn", "4e", 0, 0.3196, 0.25], ["In", "4e", 0, 0.6574, 0.25], ["Cl", "4e", 0, 0.9138, 0.25], ["Cl", "8f", 0.1228, 0.2039, 0.1114], ["Cl", "8f", 0.19, 0.4279, 0.4544]], "relaxed_in": "r²SCAN+U+rVV10 (U = 1.7 eV on Mn)", "starting_structure": "a calculated one from the Alexandria database"}, "ground_state": {"method": "r²SCAN+U+rVV10", "program": "dft", "energy_above_hull_meV_per_atom": 62, "magnetic_order": "antiferromagnetic"}, "notes_on_the_results": {"notes": ["The magnetic cell is twice as large as the crystal's primitive cell. That folds the bands, so the next band can be the same one, brought from another wavevector."]}, "run_times": {"this_property": ["r²SCAN+U+rVV10 single point with band energies, 8 runs (32 atoms, 48 k-points, spin-polarised): from 39 s (bands at 1 k-point) to 8.2 min (bands at 160 k-points) on 16 vCPUs, summing to 26 min.", "BoltzTraP2, band interpolation and Boltzmann transport (32 atoms, 12 bands, 404 irreducible k-points): 4 s on 4 vCPUs (AMD EPYC).", "Together these used 7.1 vCPU-hours."]}}